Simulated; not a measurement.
{"formula": "LiMn3(PO4)3", "space_group": "C2/c", "property": "electric field gradients and quadrupole couplings", "method": {"name": "r²SCAN+U (U = 1.7 eV on Mn)", "program": "dft", "known_error": "In our tests on 74 crystals, none a known magnet or with a U, 83 quadrupole couplings lay typically 10% from the measured ones, but small ones can be far off, and in four salts with nearly degenerate d orbitals Fe's Mössbauer splittings were mostly 1.6 to 3 times too large."}, "notes": ["The gradients are for atoms at rest. Vzz is the tensor's principal value of largest size. A coupling is the size of eQVzz/h, for the isotope's tabulated quadrupole moment Q (Stone, IAEA, INDC(NDS)-0833, 2021). A site's number counts its element's sites in the structure's order.", "The gradients are those of the magnetic state, whose order, uneven filling of the orbitals or slight distortion can give a site a gradient or an asymmetry that the structure's symmetry forbids. Where it makes a site's atoms differ, the largest is given. An NQR line leaves out the hyperfine field of that order, which would split it.", "The remaining notes are on the crystal's structure and ground state.", "In our tests on oxides of divalent Mn or Ni, the gap in r²SCAN with a U was mostly too narrow, by up to 1.8 eV.", "r²SCAN+U can choose the wrong magnetic order, or give one to a crystal that really has none."], "caution": "Some of these results are doubtful; see the notes after them.", "structure": {"cell": {"a": 12.242, "b": 11.971, "c": 6.628, "beta": 117.39}, "sites": [["Li", "4a", 0, 0, 0], ["Mn", "4e", 0, 0.2441, 0.25], ["Mn", "8f", 0.2286, 0.3405, 0.152], ["P", "4e", 0, 0.7846, 0.25], ["P", "8f", 0.2457, 0.3928, 0.6376], ["O", "8f", 0.0523, 0.2877, 0.9663], ["O", "8f", 0.0942, 0.1345, 0.7308], ["O", "8f", 0.1179, 0.0992, 0.2973], ["O", "8f", 0.1698, 0.3362, 0.4063], ["O", "8f", 0.1906, 0.4927, 0.1372], ["O", "8f", 0.2296, 0.3173, 0.8166]], "relaxed_in": "r²SCAN+U (U = 1.7 eV on Mn)", "starting_structure": "a calculated one from the Materials Project"}, "values": {"sites": {"Li": {"Vzz_1e21_V_per_m2": 0.21, "asymmetry": 0.58, "isotope": "7Li", "quadrupole_coupling_size_MHz": 0.208, "highest_NQR_line_MHz": 0.11}, "Mn1": {"Vzz_1e21_V_per_m2": 5.0, "asymmetry": 0.69, "Vzz_axis": "at 75° to its shortest bond (to O)", "isotope": "55Mn", "quadrupole_coupling_size_MHz": 39.9, "highest_NQR_line_MHz": 11.1}, "Mn2": {"Vzz_1e21_V_per_m2": 4.17, "asymmetry": 0.93, "Vzz_axis": "towards a neighbouring O", "isotope": "55Mn", "quadrupole_coupling_size_MHz": 33.3, "highest_NQR_line_MHz": 8.9}, "P1": {"Vzz_1e21_V_per_m2": -1.37, "asymmetry": 0.62}, "P2": {"Vzz_1e21_V_per_m2": 2.39, "asymmetry": 0.71}, "O1": {"Vzz_1e21_V_per_m2": 9.27, "asymmetry": 0.65, "isotope": "17O", "quadrupole_coupling_size_MHz": 5.74, "highest_NQR_line_MHz": 1.61}, "O2": {"Vzz_1e21_V_per_m2": 9.5, "asymmetry": 0.57, "isotope": "17O", "quadrupole_coupling_size_MHz": 5.88, "highest_NQR_line_MHz": 1.67}, "O3": {"Vzz_1e21_V_per_m2": 8.18, "asymmetry": 0.14, "isotope": "17O", "quadrupole_coupling_size_MHz": 5.06, "highest_NQR_line_MHz": 1.51}, "O4": {"Vzz_1e21_V_per_m2": 9.0, "asymmetry": 0.79, "isotope": "17O", "quadrupole_coupling_size_MHz": 5.57, "highest_NQR_line_MHz": 1.52}, "O5": {"Vzz_1e21_V_per_m2": 10.5, "asymmetry": 0.24, "isotope": "17O", "quadrupole_coupling_size_MHz": 6.51, "highest_NQR_line_MHz": 1.93}, "O6": {"Vzz_1e21_V_per_m2": -9.86, "asymmetry": 0.95, "isotope": "17O", "quadrupole_coupling_size_MHz": 6.1, "highest_NQR_line_MHz": 1.63}}}, "ground_state": {"method": "r²SCAN+U", "program": "dft", "energy_above_hull_meV_per_atom": 19, "magnetic_order": "ferromagnetic", "kind_of_order_is_decided_in_this_method": false}, "notes_on_the_results": {"notes": ["By Löwdin's projections, Mn1's d orbitals hold 5.19 electrons, and dxy + dx²−y² − (dxz + dyz)/2 − dz² is +0.03, with z along the axis of Vzz; Mn2's d orbitals hold 4.95 electrons, and dxy + dx²−y² − (dxz + dyz)/2 − dz² is +0.34, with z along the axis of Vzz. These counts move charge from anions to cations, so they compare only between sites with like neighbours, and to about 0.03 electron. A positive imbalance makes Vzz more positive, but uneven p orbitals, which aren't counted, often outweigh it.", "Where the asymmetry is near 1, Vzz's sign and axis say little.", "The remaining notes are on the crystal's structure and ground state.", "The magnetic order is undecided, since the lowest states are too close to rank with confidence.", "The gap depends on the order: in r²SCAN+U and on the same k-points, another state, with a net moment of 8.0 μB per formula unit, has a gap that is 0.07 eV wider.", "The electrons with a U may settle in several states, and this is the lowest that a search found in this cell."]}, "run_times": {"this_property": ["r²SCAN+U single point with electric field gradients (38 atoms, 96 k-points, spin-polarised): 64 s on 16 vCPUs (Intel Xeon).", "r²SCAN+U single point (38 atoms, 96 k-points, spin-polarised): 2.1 min on 16 vCPUs (Intel Xeon).", "Together these used 50 vCPU-minutes."]}}